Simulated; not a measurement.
{"formula": "AgRhS2", "space_group": "R3m", "property": "effective masses", "method": {"name": "r²SCAN without spin–orbit coupling or phonons, as the bare bands' conductivity masses, averaged over each edge's carriers at 300 K", "program": "The DFT code and BoltzTraP2 26.3.1", "known_error": "We have no test on the edges of a gap that may lie between d levels, whose masses depend strongly on the functional."}, "notes": ["A carrier's mass is the harmonic mean over directions.", "The distance to the next band is the least at one k-point, among the states within 0.1 eV of the edge.", "Coordinates of k are in the reciprocal axes of the conventional cell.", "The remaining notes are on the crystal's structure and ground state.", "r²SCAN puts Cu's and Ag's filled d levels too high, so such a compound's gap is typically 0.6 to 1.1 eV too narrow, and can close."], "caution": "Some of these results are doubtful; see the notes after them.", "values": {"electron_mass_mₑ": 0.31, "electron_masses_by_direction_mₑ": {"in the ab plane": 0.32, "along c": 0.3}, "electron_density_of_states_mass_mₑ": 1.0, "effective_density_of_conduction_states_at_300_K_per_cm3": 2.6e+19, "conduction_bottom_at": "near k = (0.28, 0, 0.87)", "distance_to_the_next_conduction_band_eV": 1.44, "hole_mass_mₑ": 1.5, "hole_masses_by_direction_mₑ": {"in the ab plane": 1.6, "along c": 1.5}, "hole_density_of_states_mass_mₑ": 7.4, "effective_density_of_valence_states_at_300_K_per_cm3": 5.1e+20, "valence_top_at": "near k = (0.12, 0.08, 1.48)", "distance_to_the_next_valence_band_eV": 0.25}, "structure": {"cell": {"a": 3.545, "c": 20.016}, "sites": [["Ag", "3a", 0, 0, 0], ["Rh", "3a", 0, 0, 0.1541], ["S", "3a", 0, 0, 0.4235], ["S", "3a", 0, 0, 0.8793]], "relaxed_in": "r²SCAN", "starting_structure": "a calculated one from the Alexandria database"}, "ground_state": {"method": "r²SCAN", "program": "dft", "energy_above_hull_meV_per_atom": 38, "magnetic_order": "none"}, "notes_on_the_results": {"notes": ["HSE06 puts the valence top near k = (0.17, 0.17, 0), so the holes' masses may differ from these.", "The gap of these bands, 0.81 eV, is well under HSE06's with spin–orbit coupling, 1.59, but HSE06 can overstate the gaps of such compounds, so either may be the nearer.", "The remaining notes are on the crystal's structure and ground state.", "The crystal lies 38 meV per atom above another structure of this formula, one from OQMD in space group P2_1/m."]}, "run_times": {"this_property": ["r²SCAN single point with band energies, 7 runs (4 atoms, 432 k-points): from 5 s (bands at 1 k-point) to 11 s (bands at 320 k-points) on 4 vCPUs (AMD EPYC), summing to 63 s.", "BoltzTraP2, band interpolation and Boltzmann transport (4 atoms, 3 bands, 646 irreducible k-points): 38 s on 4 vCPUs (AMD EPYC).", "Together these used 6.7 vCPU-minutes."]}}